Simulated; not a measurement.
{"formula": "Ba2TiS4", "space_group": "I4/mmm", "property": "spin–orbit splittings at the band edges", "method": {"name": "r²SCAN with spin–orbit coupling", "program": "dft", "known_error": "In our tests on 11 semiconductors with no atom heavier than tellurium, r²SCAN's split-off energies were typically 5% under the measured ones (in Carrier and Wei, arXiv:cond-mat/0403409), while its gaps are usually too narrow, and its spin splittings have had only one test against measurement (Sakano et al., arXiv:1205.3005)."}, "notes": ["The bands, and so the gap, were made self-consistent with spin–orbit coupling, with no atom moved.", "The crystal has an inversion, which with time reversal keeps every level twofold, so no band's spins are split.", "Coordinates of k are in the reciprocal axes of the conventional cell."], "caution": "The crystal's structure or ground state is in some doubt; see the notes after the results.", "structure": {"cell": {"a": 4.749, "c": 15.67}, "sites": [["Ba", "4e", 0, 0, 0.3576], ["Ti", "2a", 0, 0, 0], ["S", "4c", 0, 0.5, 0], ["S", "4e", 0, 0, 0.1591]], "relaxed_in": "r²SCAN+rVV10", "starting_structure": "a calculated one from the Alexandria database"}, "values": {"r²SCAN_gap_without_the_coupling_eV": 0.16, "r²SCAN_gap_with_the_coupling_eV": 0.15, "valence_top_at": "zone-boundary point k = (0.5, 0.5, 0)", "conduction_bottom_at": "Γ", "valence_spin_splitting_meV": 0, "valence_spin_splitting_coefficient_α_eV_Å": 0, "conduction_spin_splitting_meV": 0, "conduction_spin_splitting_coefficient_α_eV_Å": 0}, "ground_state": {"method": "r²SCAN+rVV10", "program": "dft", "energy_above_hull_meV_per_atom": 18, "magnetic_order": "none"}, "notes_on_the_results": {"notes": ["Without the coupling, neither edge is a threefold level that lies clear of the other bands, so no split-off energy is given.", "The remaining notes are on the crystal's structure and ground state.", "The crystal lies 18 meV per atom above another structure of this formula, a measured one (COD 1530516) in space group Pnma.", "In r²SCAN+rVV10, a gap as narrow as this crystal's is often half the real one, or less."]}, "run_times": {"this_property": ["r²SCAN single point, 2 runs (7 atoms): 6 s (75 k-points) and 11 s (243 k-points) on 4 vCPUs (Intel Xeon).", "r²SCAN single point with band energies, 2 runs (7 atoms, 147 k-points): 7 s (bands at 22 k-points) and 14 s (bands at 88 k-points) on 4 vCPUs (Intel Xeon).", "r²SCAN+SOC single point with band energies (7 atoms, 100 k-points, with a search for the band edges over many further k-points): 23 s on 16 vCPUs (Intel Xeon).", "Together these used 8.7 vCPU-minutes."]}}